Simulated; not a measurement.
{"defect": "interstitial H", "place": "0.6 Å into the amorphous SiO₂ from interface 2, β-Ga₂O₃(010) over amorphous SiO₂", "stack": "amorphous SiO₂ on β-Ga₂O₃(010)", "series": ["interstitial H in a stack of amorphous SiO₂ on β-Ga₂O₃(010), by its depth at interface 2, β-Ga₂O₃(010) over amorphous SiO₂"], "model": "The clean cell has 280 atoms and is 12.2 × 11.6 Å in the plane. It repeats 12 Å of β-Ga₂O₃ and 13 Å of amorphous SiO₂, with no vacuum. The periodic stack has 12 Å of β-Ga₂O₃(010), at its own lattice, and 13 Å of amorphous SiO₂, with two abrupt interfaces and no hydrogen. The glass was melted and quenched between the crystal's faces, with springs to keep the crystal whole, on the learned potential NEP89, and then annealed on the learned potential PET-MAD, while a restraint kept the layers from polarising along the normal. This one was chosen from 10 that r²SCAN relaxed, by their energies, gaps, built-in fields and odd coordinations. r²SCAN aged it by keeping whichever of 350 local disturbances lowered it, and relaxed its atoms and its period. In r²SCAN the clean stack has filled states on the interfaces' O up to 0.9 eV over the crystal's valence edge, which can take a hole from a defect. It is one model of many possible local structures.", "method": "Plane-wave PAW DFT in our DFT code, with waves that fade out about a cutoff of 510 eV and end at 561, the one k-point (¼, ¼, ¼) and 0.01 eV of Gaussian smearing. The meta-GGA r²SCAN and the screened hybrid HSE06 each relaxed all the atoms, at a fixed lattice. The learned potential PET-MAD, which knows no charge, relaxed 70 starts near this site and proposed 23 forms. Rough neutral single points, and then the relaxed states' orbitals, suggested which charges could be stable with the Fermi level between about 0.0 and 5.8 eV on HSE06's scale below. No charge past ±4 was tried, nor past ±2 in a cell that differs from the clean one only by an O atom or an added H. r²SCAN relaxed the likeliest forms, and some that were built by rule, with the charge +1, 0 or −1. In each charge that it held, it also relaxed any new form among the lowest two that another learned potential found from those forms and 32 or more distortions. That search had two rounds, whose starts and forms are counted together, repeats included. The second had more and other distortions, and handed up to twice as many forms to r²SCAN. HSE06 relaxed the lowest of them and further starts, with the charge +1, 0 or −1. Each charge's lowest state was then solved again, in every functional, with a free spin and a search for lower electronic states. A charge counts only if it stays at the defect. Its periodic images are removed by this study's own solution of Komsa and Pasquarello's model, with a Gaussian charge and a fitted dipole between layers of calculated permittivity, lined up at the far atoms. As a check, HSE06 relaxed each state again in a cell of twice the area, without that search. A layer's band edges are calculated apart, in the same functional on a k-mesh, and lined up by the potential at its inner atoms. They are the bulk material's, and lack a thin layer's confinement, though a monolayer's are those of the lone sheet. A crystal's have r²SCAN's shift from spin–orbit coupling, which nothing else has, and a glass's lie in the tails of its bands. No energy has vibrations or temperature.", "known_errors": "Against 10 measured levels of dangling bonds at Si and SiC under SiO₂, HSE06 was 0.58 eV off on average (28% of the gap). That failed our check, as it did no better between like cases than predicting no change. On Si its +1/0 levels were on average 0.31 eV too low (28%), and its 0/−1 levels 0.13 eV too high (12%). On SiC those of a C adatom over a second-layer C, which may not be the measured centre, were 2.01 eV too high (62%). Against 46 measured levels of main-group defects in bulk crystals, placed in the middle of such stacks' channels, HSE06 gave a value for 43, and was 0.13 eV off on average (7% of the gap). That missed our marks, but beat predicting no change between like cases. Against 24 measured levels of transition metals placed likewise, HSE06 was 0.18 eV off on average (13% of the gap). That passed our check. Against 9 measured levels in insulators, which are less surely assigned, HSE06 gave a value for 7, and was 0.54 eV off on average (8% of the insulator's calculated gap), mostly too low. That missed our marks, but beat predicting no change between like cases. Against 36 measured valence offsets at insulators, HSE06 was 0.73 eV off on average (36% of their size), mostly too low. That missed our marks, but beat predicting no change between like cases. HSE06's isotropic hyperfine couplings were a median of 22% from 9 measured ones. That missed our marks, but beat predicting no change between like cases. This stack's HSE06 barrier for holes from β-Ga₂O₃ into amorphous SiO₂, as a mean over its interfaces, is 0.86 eV (86%) under the median of 3 laboratories' measurements, which span 0.8 eV. A 4×4 k-mesh moved r²SCAN's formation energies of seven defects by up to 0.03 eV (about 1%) in a stack on Si that is 12 Å wide, and a Si vacancy's by 0.18 eV (about 5%) in one of 11 Å. The search for forms had one round unless the method says two, and it can miss a lower one, above all in a glass. After one round, a harder search put some charge over 0.1 eV lower in r²SCAN in 18 of 70 random defects, by 0.55 eV on average (19% of those formation energies) and up to 1.3. After two, a third round did so in 8 of 50 others, by 0.47 eV on average (23% of those formation energies) and up to 1.0. A state with fewer than two unpaired electrons had our DFT code's light search for lower electronic states, and its standard one lowered none of 180 such states. In 139 defects, VASP's r²SCAN levels on the same structures differed by 0.02 eV on average (0.8% of the first layer's HSE06 gap).", "notes": ["The defect may have further levels in its own layer's wider gap, since a charge whose orbital lies in the bands of β-Ga₂O₃ can't be kept on it here.", "In HSE06 the valence band of amorphous SiO₂ reaches into the gap of β-Ga₂O₃, to 0.25 eV, so a level or a Fermi level under that lies in that band.", "At a level outside the gap of β-Ga₂O₃, one of the two charges would in time give its carrier to those bands. It stays at the defect here, since this thin cell's gap is wider or its own atoms hold it."], "conventions": "Edges, levels and orbitals count from each functional's own valence edge of β-Ga₂O₃, where that layer comes nearest to the defect. A formation energy has the Fermi level there, and exchanges atoms with H₂ molecules. Atoms keep their numbers in the clean stack. The near atoms' places count from the defect's centre, with z across the layers. Each is at its periodic image nearest that, so a bond may cross the cell's edge. An IAO charge is an atom's charge in our DFT code's intrinsic atomic orbitals. A distortion includes any shift of whole layers against each other, which so small a cell can exaggerate.", "band_edges_eV": {"HSE06": {"β-Ga₂O₃": {"valence": 0.0, "conduction": 4.19}, "amorphous SiO₂": {"valence": 0.25, "conduction": 7.72}}, "HISS": {"β-Ga₂O₃": {"valence": 0.0, "conduction": 5.35}, "amorphous SiO₂": {"valence": 0.25, "conduction": 8.79}}, "TASK": {"β-Ga₂O₃": {"valence": 0.0, "conduction": 4.22}, "amorphous SiO₂": {"valence": 0.2, "conduction": 8.69}}, "r²SCAN": {"β-Ga₂O₃": {"valence": 0.0, "conduction": 3.02}, "amorphous SiO₂": {"valence": 0.22, "conduction": 6.58}}, "G₀W₀ from HSE06, in the bulk crystal, on HSE06's scale, with no like correction to the defect's levels": {"known_error": "G₀W₀'s edges aren't shown to be better than the hybrids'.", "β-Ga₂O₃": {"valence": -1.09, "conduction": 4.38}}}, "lowest held charges as the Fermi level rises through the gap of β-Ga₂O₃": {"HSE06": ["+1", "−1"], "HISS": ["+1", "−1"], "TASK": ["+1", "−1"], "r²SCAN": ["+1"]}, "charge_transition_levels": [{"charges": "+1/0", "eV": {"HSE06": 6.29, "HISS": 7.18, "TASK": 5.37, "r²SCAN": 4.98}, "against β-Ga₂O₃": {"over the conduction edge": ["HSE06", "HISS", "TASK", "r²SCAN"]}, "in_HSE06": {"both_charges_can_be_the_lowest": false, "mass_weighted_distortion_angstrom_root_u": 8.4, "note": "The two charges differ in their bonds, so the distortion and any relaxation energy include that rebonding, which may have a barrier.", "from the edges of β-Ga₂O₃, eV": {"over_valence": 6.29, "under_conduction": -2.09}, "from the edges of amorphous SiO₂, eV": {"over_valence": 6.04, "under_conduction": 1.43}, "eV in a cell of twice the area": 6.38}}, {"charges": "+1/−1", "eV": {"HSE06": 4.02, "HISS": 4.68, "TASK": 3.22, "r²SCAN": 3.05}, "against β-Ga₂O₃": {"in the gap": ["HSE06", "HISS", "TASK"], "over the conduction edge": ["r²SCAN"]}, "in_HSE06": {"both_charges_can_be_the_lowest": true, "mass_weighted_distortion_angstrom_root_u": 7.3, "note": "The two charges differ in their bonds, so the distortion and any relaxation energy include that rebonding, which may have a barrier.", "from the edges of β-Ga₂O₃, eV": {"over_valence": 4.02, "under_conduction": 0.17}, "from the edges of amorphous SiO₂, eV": {"over_valence": 3.77, "under_conduction": 3.7}, "eV in a cell of twice the area": 4.05}}, {"charges": "0/−1", "eV": {"HSE06": 1.75, "HISS": 2.18, "TASK": 1.08, "r²SCAN": 1.12}, "against β-Ga₂O₃": {"in the gap": ["HSE06", "HISS", "TASK", "r²SCAN"]}, "in_HSE06": {"both_charges_can_be_the_lowest": false, "mass_weighted_distortion_angstrom_root_u": 6.2, "that without the shift of the whole β-Ga₂O₃ against the rest": 5.6, "from the edges of β-Ga₂O₃, eV": {"over_valence": 1.75, "under_conduction": 2.44}, "from the edges of amorphous SiO₂, eV": {"over_valence": 1.51, "under_conduction": 5.97}, "at the fixed atoms of charge 0": {"vertical_level_eV": 3.34, "relaxation_energy_eV": 1.59}, "eV in a cell of twice the area": 1.72}}], "U = E(q+1) + E(q−1) − 2E(q), in eV, by q": {"0": {"HSE06": -4.54, "HISS": -5.0, "TASK": -4.29, "r²SCAN": -3.86}}, "agreement_of_the_functionals": {"formation_energies_of_one_sign": "3 of 3"}, "run_times": ["r²SCAN relaxation in our DFT code, 27 runs (280 to 281 atoms): 73 to 767 s each on 16 vCPUs (AMD EPYC, AMD EPYC 9755, Intel Xeon).", "search of the defect's forms with the learned potential PET-MAD, 2 runs (281 atoms): 262 to 362 s each on 16 vCPUs (AMD EPYC, Intel Xeon).", "r²SCAN single point with a search for lower states in our DFT code, 4 runs (280 to 281 atoms): 136 to 374 s each on 16 vCPUs (AMD EPYC).", "r²SCAN rough single points on the proposed forms in our DFT code, 6 runs (281 atoms): 111 to 263 s each on 16 vCPUs (AMD EPYC, AMD EPYC 9755, Intel Xeon).", "relaxations with a learned potential, and not DFT, 6 runs (281 atoms): 7 to 17 s each on one shared H100.", "HSE06 relaxation in our DFT code, 3 runs (280 to 281 atoms): 521 to 1,065 s each on 16 vCPUs (AMD EPYC, Intel Xeon).", "HSE06 single point with a search for lower states in our DFT code, 4 runs (280 to 281 atoms): 894 to 1,833 s each on 32 vCPUs (AMD EPYC, Intel Xeon).", "HSE06 relaxation in our DFT code (281 atoms): 1,040 s on 32 vCPUs (AMD EPYC).", "HISS single point with a search for lower states in our DFT code, 3 runs (281 atoms): 55 to 73 s each on one H100.", "HISS single point with a search for lower states in our DFT code (280 atoms): 731 s on 32 vCPUs (AMD EPYC).", "TASK single point with a search for lower states in our DFT code, 3 runs (281 atoms): 13 to 16 s each on one H100.", "TASK single point with a search for lower states in our DFT code (280 atoms): 152 s on 16 vCPUs (AMD EPYC).", "HSE06 single point with a search for lower states in our DFT code (281 atoms): 43 s on one H100.", "r²SCAN relaxation in our DFT code (280 atoms): 13 s on one H100.", "HSE06 relaxation in our DFT code, 4 runs (560 to 561 atoms): 33 to 232 s each on one H100."]}